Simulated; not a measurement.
{"title": "Infrared bands of the groups that end amorphous HfO₂ with 6.7 F per nm²", "sort": "a face's ending", "surface": "amorphous HfO₂ with 6.7 F per nm²", "series": [{"series": "faces that are ended with F", "what_changes": "the surface", "here": "amorphous HfO₂ with 6.7 F per nm²"}], "method": {"structures": "The slab was cut from a glass that the learned potential PET-MAD-S 1.6 quenched from the melt, and that r²SCAN+rVV10 relaxed to zero stress. Its lower part is held, and carries three split water molecules. That potential placed the water, and annealed the slab, and r²SCAN+rVV10 then chose among several forms. The top's F atoms took the places of the hydroxyls from four split water molecules. This is one patch of 1.2 nm² of one glass, whose sites differ from each other and from other patches'. r²SCAN+rVV10 in our DFT code relaxed the slab. The periodic cell is 11.05 by 10.82 Å at 92°, with about 10 Å of vacuum along z. For this record each method relaxed all but the 49 held atoms again, in that same cell, by our quasi-Newton optimiser on VASP's forces, to 0.015 eV/Å unless a doubt says otherwise.", "dft": "Plane-wave PAW DFT in VASP 6.6.1, with a cutoff of 520 eV, the Γ point alone, Gaussian smearing of 0.01 eV, a dipole correction, and no spin unless a note says so. A value is r²SCAN+rVV10's unless it names another method.", "vibrations": "Each method's force constants are from central differences of its forces, at ±0.03 Å, or ±0.015 Å for an H on C, N, O, F or another H. Only the atoms whose positions are listed move: the top's ending groups, and usually the atoms that hold them. The others are held in place, and atoms that a translation of the slab relates share their constants.", "bands": "A band gathers nearby modes with one assignment, and gives their summed intensity and their mean wavenumber, weighted by the intensities of r²SCAN+rVV10's modes. Another method's modes, and those with every moving H replaced by D, are matched by overlap, and left out where that is poor. Modes under 300 cm⁻¹ aren't given, nor the slab's own, nor most that are dark because like groups move out of phase. A band's coupling is the kinetic energy that the held neighbours would have as free masses, as a share of its own. It's stated from 4%, where the band is less sure, and the band is left out from 8%, or from 30% for a ligand's own motion. Some that are given still lie among the slab's own phonons, and would mix with them.", "assignments": "Our code makes the assignments, by each bond's share of the potential energy and the bends' kinetic energies. Shares are rough for bends, and for bonds in a ring or a bridge, so a name with a share under half is unsure too. “On” lists a group's bonded neighbours, and a dash says nothing of a bond's order. Symmetric and antisymmetric compare a bridge's bonds to like atoms, and otherwise the like bonds of the atom that is named first. A force constant is the Cartesian one between the bond's two atoms, along the bond, and not a valence one.", "intensities": "An intensity is the usual double-harmonic one, per mole of cells, for only the named directions of the field. The normal one is from the slope of the whole cell's dipole, so it includes the slab's screening, and is that for a field in the vacuum. The in-plane one sums both directions, from PBEsol's Born charges by perturbation theory, with no dipole correction. These are rough on so few k-points, and what their sum misses zero by is taken off the slab's own heavy atoms."}, "known_errors": ["Against 27 measured bands of groups on oxides and nitrides, mostly as powders or films, r²SCAN+rVV10's wavenumbers (with anharmonicity for stretches of H, and otherwise harmonic) are a median 1.5% off, or 27 cm⁻¹, with 11 too high. 25 are within 6%, and the worst is 9% off. Of 24 differences of 20 cm⁻¹ or more between like bands, 19 have the right sign, and their median error is 60%. 2 more measured bands couldn't be matched with a calculated one. 1 hadn't finished, and couldn't turn the verdict. That missed our marks, which were a median of 2.5%, nine in ten within 6%, four signs in five, and differences to 50%.", "Intensities weren't checked on surfaces. In 21 measured bands of 8 small gases, r²SCAN+rVV10's are a median 18% off, and lie between 0.7 and 1.6 times the measured ones, which are themselves unsure by 10 to 20%.", "On 10 structures, letting one more shell of atoms move moved the bands above 1200 cm⁻¹ by a median of under 0.1% (at most 0.9%), and moved or split the lower ones by a median 0.7% (at most 7.4%). The former's intensities of over 10 km/mol changed by a median of under 1% (at most 87%).", "On 10 structures, a cutoff of 800 eV with finer grids (or on a metal a finer k-mesh and semicore shells) moved the bands above 1200 cm⁻¹ by a median 0.4% (at most 0.9%), and moved or split the lower ones by a median 0.2% (at most 2.1%). The former's intensities of over 10 km/mol changed by a median 3% (at most 25%).", "Wavenumbers are unscaled, and are for this one structure at rest, with its periodic images moving in phase. Overtones, Fermi resonances, line widths, temperature, other conformers and sites, and coupling to groups that are held are all left out."], "on_this_surface": {"moving_atoms": "Hf₇OF₈", "modes_given": "7 of 48", "bands": [{"assignment": "antisymmetric Hf–O stretch of O on three Hf", "at": "O81", "share_percent": 62, "mixed_with": "Hf–F stretch of F on Hf (30%)", "modes": 1, "harmonic_per_cm": {"r²SCAN+rVV10": 693, "rev-vdW-DF2": 673, "PBEsol": 680}, "normal_intensity_km_per_mol": {"r²SCAN+rVV10": 3.9, "rev-vdW-DF2": 7.2, "PBEsol": 3.2}, "in_plane_intensity_km_per_mol": {"PBEsol": 220}, "bond_Å": {"r²SCAN+rVV10": 2.011, "rev-vdW-DF2": 2.019, "PBEsol": 2.012}, "force_constant_eV_per_Å2": 14.1}, {"assignment": "Hf–F stretch of F on Hf", "at": "F97", "share_percent": 68, "mixed_with": "antisymmetric Hf–O stretch of O on three Hf (30%)", "modes": 1, "harmonic_per_cm": {"r²SCAN+rVV10": 650, "rev-vdW-DF2": 629, "PBEsol": 639}, "normal_intensity_km_per_mol": {"r²SCAN+rVV10": 150, "rev-vdW-DF2": 140, "PBEsol": 140}, "in_plane_intensity_km_per_mol": {"PBEsol": 62}, "bond_Å": {"r²SCAN+rVV10": 1.895, "rev-vdW-DF2": 1.906, "PBEsol": 1.895}, "force_constant_eV_per_Å2": 26.3}, {"assignment": "symmetric Hf–F stretch of F on two Hf", "at": "F70 F96", "modes": 1, "harmonic_per_cm": {"r²SCAN+rVV10": 503, "rev-vdW-DF2": 486, "PBEsol": 493}, "normal_intensity_km_per_mol": {"r²SCAN+rVV10": 5.8, "rev-vdW-DF2": 6.5, "PBEsol": 4.8}, "in_plane_intensity_km_per_mol": {"PBEsol": 8.7}, "bond_Å": {"r²SCAN+rVV10": 2.11, "rev-vdW-DF2": 2.125, "PBEsol": 2.112}, "force_constant_eV_per_Å2": 7.1}, {"assignment": "Hf–F stretch of F on two Hf", "at": "F77 F94 F95", "share_percent": 75, "coupling_percent": 6, "modes": 3, "harmonic_per_cm": {"r²SCAN+rVV10": 471, "rev-vdW-DF2": 457, "PBEsol": 467}, "range_per_cm": [445, 499], "normal_intensity_km_per_mol": {"r²SCAN+rVV10": 71, "rev-vdW-DF2": 64, "PBEsol": 55}, "in_plane_intensity_km_per_mol": {"PBEsol": 110}, "bond_Å": {"r²SCAN+rVV10": 2.083, "rev-vdW-DF2": 2.094, "PBEsol": 2.08}, "force_constant_eV_per_Å2": 8.5}, {"assignment": "antisymmetric Hf–F stretch of F on two Hf", "at": "F70 F96", "share_percent": 79, "modes": 1, "harmonic_per_cm": {"r²SCAN+rVV10": 390, "rev-vdW-DF2": 375, "PBEsol": 377}, "normal_intensity_km_per_mol": {"r²SCAN+rVV10": 2.6, "rev-vdW-DF2": 3.4, "PBEsol": 2.5}, "in_plane_intensity_km_per_mol": {"PBEsol": 8.9}, "bond_Å": {"r²SCAN+rVV10": 2.118, "rev-vdW-DF2": 2.132, "PBEsol": 2.121}, "force_constant_eV_per_Å2": 6.6}], "strongest_left_out_for_their_coupling": ["antisymmetric Hf–F stretch of F on two Hf", "Hf–F stretch of F on two Hf", "Hf–O stretch of O on three Hf", "symmetric Hf–F stretch of F on two Hf"], "agreement": "rev-vdW-DF2's wavenumbers lie a mean 3.3% below r²SCAN+rVV10's, and it agrees on the order of 7 of 7 pairs of bands 20 to 200 cm⁻¹ apart. PBEsol's wavenumbers lie a mean 1.9% below r²SCAN+rVV10's, and it agrees on the order of 7 of 7 pairs of bands 20 to 200 cm⁻¹ apart.", "positions_Å": "Hf55 4.65 5.48 15.51; Hf64 2.53 -0.71 13.50; F70 6.78 5.54 15.65; Hf71 7.49 6.60 13.99; F72 5.23 3.51 15.53; Hf73 7.78 0.24 13.93; Hf74 4.63 1.60 14.66; F77 6.42 0.18 15.47; Hf79 1.92 3.30 13.87; O81 3.32 5.16 14.11; F82 3.36 0.02 15.39; Hf84 1.91 6.85 14.15; F94 3.19 7.04 15.79; F95 2.88 2.63 15.60; F96 5.48 7.11 14.51; F97 4.25 5.28 17.35"}, "run_times": ["r²SCAN+rVV10 relaxation in VASP, after a rough warm-up in PBEsol (97 atoms): 9,483 s on 32 vCPUs (AMD EPYC).", "r²SCAN+rVV10 force constants and dipole derivatives by finite differences in VASP, after a rough warm-up in PBEsol, 4 runs (97 atoms): 7,139 to 7,831 s each on 32 vCPUs (AMD EPYC, Intel Xeon).", "rev-vdW-DF2 relaxation in VASP, after a rough warm-up in PBEsol (97 atoms): 7,986 s on 16 vCPUs (AMD EPYC).", "rev-vdW-DF2 force constants and dipole derivatives by finite differences in VASP, after a rough warm-up in PBEsol, 2 runs (97 atoms): 9,581 to 14,844 s each on 16 vCPUs (Intel Xeon).", "PBEsol relaxation in VASP, after a rough warm-up in PBEsol (97 atoms): 3,702 s on 16 vCPUs (AMD EPYC).", "PBEsol force constants and dipole derivatives by finite differences in VASP, after a rough warm-up in PBEsol, 2 runs (97 atoms): 7,351 to 7,797 s each on 16 vCPUs (AMD EPYC).", "PBEsol Born charges by perturbation theory in VASP, after a rough warm-up in PBEsol (97 atoms): 4,306 s on 16 vCPUs (AMD EPYC)."]}